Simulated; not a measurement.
{"material": "amorphous Zr₇₁Ti₁₄Al₉Hf₆ oxide", "nominal_atomic_percent": {"Al": 3.05, "Hf": 2.03, "O": 66.16, "Ti": 4.74, "Zr": 24.03}, "how_its_cells_were_made": "The learned potential PET-MAD-S 1.6 cooled 6 melts of about 100 atoms (starting temperature 3500 to 3900 K) at 78 to 250 K/ps, with its pressure corrected to DFT's, to 45% of their starting temperature, and then to 300 K in a few ps. VASP, in r²SCAN+rVV10 without spin, then relaxed each glass's atoms and volume at 0 K. Springs kept the hot anions from pairing. So fast a quench leaves more disorder than a real glass has, and the composition may really crystallise or unmix.", "cells": 6, "density": {"method": "The volume that VASP's r²SCAN+rVV10 gave after the learned potential's quench.", "known_error": "It was 4% from the measured density (root mean square) in 45 oxide glasses and dense films.", "g_per_cm3": 5.48}, "thermal_conductivity": {"method": "Calculated by the harmonic theory of Allen and Feldman, in r²SCAN+rVV10 without spin, by our plane-wave PAW DFT code. That relaxed each cell's atoms again at its volume, to 0.003 eV/Å, and found its force constants by perturbation theory, at 500 eV and Γ. They were interpolated to 4×4×4 wavevectors, with the long-ranged forces of the Born charges. A mode's diffusivity sums its couplings to the others by the heat flux, and we gave that sum's delta function a Gaussian's standard deviation of 1.2 meV, which is four spacings of the lower half of the modes. The modes have Bose–Einstein statistics, and the structure is frozen at every temperature. Anharmonicity, the long free paths of sound waves, any electrons' heat and a film's interfaces are left out.", "known_error": "It usually reads low, and it failed its check on films. For about 55 bulk oxide glasses at room temperature, it gave a median 0.8 of the measured value, and 0.65 to 1.1 for eight in ten. About a quarter of those were measured as diffusivities, which we multiplied by our own heat capacities. For 19 oxide and nitride films the median was 0.8 too, but that range was 0.5 to 1.6, and it predicted the changes between one laboratory's films no better than assuming none. In–Zn and In–Ga–Zn oxides read 0.45 to 0.75, and no oxide of Hf or Zr could be checked. Other temperatures are nearly unchecked, and the cold values can be much lower still, as Si₃N₄'s was at 100 K.", "numerical_tests": "In tests on three to fourteen oxide cells each, other k-points, a higher cutoff or HSE06 moved the value at 300 K by under 2%. Twice the atoms moved Al₂O₃'s by 2%, and SiO₂'s by −1 ± 8%. VASP's force constants, with our own sum, agreed within 3% in two cells.", "cautions": ["Some of these results are doubtful; see the notes after them."], "at_300_k_w_per_m_k": 1.04, "its_standard_error_over_the_cells": 0.02, "by_cell_at_300_k_w_per_m_k": {"1": 1.06, "2": 1.07, "3": 1.08, "4": 1.05, "5": 1.04, "6": 0.968}, "thermal_diffusivity_at_300_k_mm2_per_s": 0.403, "by_temperature_w_per_m_k": {"100 K": 0.471, "150 K": 0.689, "200 K": 0.85, "250 K": 0.964, "300 K": 1.04, "400 K": 1.15, "500 K": 1.2, "600 K": 1.23}, "notes_on_the_results": {"cautions": ["In cell 4, some interpolated modes away from Γ are imaginary, and are left out."]}}, "minimum_thermal_conductivity": {"method": "Cahill and Pohl's formula, for comparison, with the speeds of sound from Voigt's averages of VASP's r²SCAN+rVV10 elastic constants. For those a learned potential proposed how the ions follow a strain.", "known_error": "For about 75 oxides and nitrides, the value at 300 K was a median 1.0 times the measured one, and 0.7 to 1.6 for eight in ten. Such cells' Young's moduli average about a fifth under the measured ones, so the speeds are probably a tenth low.", "longitudinal_and_transverse_speeds_km_per_s": [6.02, 3.15], "at_300_k_w_per_m_k": 1.1, "at_high_temperature_w_per_m_k": 1.3}, "thermodynamics": {"method": "Our harmonic sums over the same r²SCAN+rVV10 modes of our DFT code, at constant volume.", "known_error": "They weren't checked against measurements. They leave out anharmonicity, expansion, the glass transition and the configurational entropy.", "heat_capacity_j_per_g_k": {"100 K": 0.174, "150 K": 0.28, "200 K": 0.364, "250 K": 0.427, "300 K": 0.473, "400 K": 0.531, "500 K": 0.564, "600 K": 0.584}, "vibrational_entropy_at_300_k_j_per_k_and_mole_of_atoms": 18.0, "zero_point_energy_mev_per_atom": 71.0}, "vibrations": {"method": "Our sums over the same harmonic r²SCAN+rVV10 modes and Allen–Feldman diffusivities of our DFT code, with the cells pooled. A participation ratio is 1 where all atoms share a mode's energy equally.", "known_error": "They weren't checked against measurements. In four cells of various glasses, VASP's wavenumbers agreed within about 5 cm⁻¹ (root mean square). So small a cell describes the lowest band poorly, and overstates a localised mode's participation ratio.", "columns": ["per cent of the modes", "their mean diffusivity in mm²/s", "per cent of the conductivity at 300 K", "their mean participation ratio at Γ", "per cent of the infrared intensity at Γ, by the Born charges of every cell"], "by_wavenumber_per_cm": {"0 to 50": [0.9, 1.369, 4.0, 0.17, 0.1], "50 to 100": [4.9, 0.627, 10.2, 0.25, 0.9], "100 to 150": [7.8, 0.496, 12.5, 0.29, 1.7], "150 to 200": [8.4, 0.472, 12.5, 0.36, 3.7], "200 to 250": [8.9, 0.425, 11.4, 0.42, 7.2], "250 to 300": [8.7, 0.389, 9.7, 0.45, 9.5], "300 to 350": [8.4, 0.356, 8.2, 0.46, 13.9], "350 to 400": [8.0, 0.327, 6.7, 0.44, 12.7], "400 to 450": [7.9, 0.337, 6.3, 0.42, 13.2], "450 to 500": [7.8, 0.317, 5.4, 0.39, 10.5], "500 to 550": [6.9, 0.292, 4.1, 0.36, 8.2], "550 to 600": [5.6, 0.292, 3.0, 0.32, 6.6], "600 to 650": [3.8, 0.287, 1.8, 0.29, 3.2], "650 to 700": [3.5, 0.295, 1.5, 0.3, 2.4], "700 to 750": [3.4, 0.304, 1.4, 0.26, 1.9], "750 to 800": [2.9, 0.239, 0.8, 0.18, 1.7], "800 to 850": [1.3, 0.188, 0.3, 0.1, 1.6], "850 to 900": [0.8, 0.203, 0.1, 0.07, 0.7], "900 to 950": [0.2, 0.08, 0.0, 0.02, 0.3]}}, "dielectric_response": {"method": "Perturbation theory in r²SCAN+rVV10 by our DFT code, on a shifted 2×2×2 mesh, with the ions' part from the harmonic modes at Γ. One soft mode can dominate that part in a cell, so these are medians over every cell.", "known_error": "These weren't themselves checked against measurements. In 356 oxide cells both constants were a median 2% above those of a method in VASP, whose static constant erred by about 25% against measured oxides. That one was 1.6 to 1.8 times too high for five of nine films with much La or Zr, and only 0.4 to 0.6 of the four highest measured constants, those of Nb₂O₅, SrTa₂O₆, LaLuO₃ and a bismuth borate.", "electronic_dielectric_constant": 4.75, "static_dielectric_constant": 25.2, "mean_born_charges_e": {"Al": 3.12, "Hf": 5.17, "O": -2.55, "Ti": 4.88, "Zr": 5.22}}, "notes_on_the_results": {"remarks": ["1 of the 6 melts showed Bragg peaks at first, and ended amorphous only when cooled again, faster."]}, "run_times": ["r²SCAN+rVV10 relaxation, perturbation theory with a field and Allen–Feldman sums in our DFT code, 6 runs (98 to 103 atoms): 451 to 593 s each on 16 vCPUs (AMD EPYC)."]}